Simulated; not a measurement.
{"formula": "CsNI", "space_group": "C2/m", "property": "refractive index and optical absorption", "method": {"name": "r²SCAN with spin–orbit coupling, by independent particles, with the shift that would give HSE06's gap without the coupling, and without excitons, local fields or phonons", "program": "dft", "known_error": "In our tests it missed 15 measured gaps of compounds of Tl, Pb or Bi by 0.4 eV on average, mostly too low, and eight refractive indices were 4% too high."}, "notes": ["Each transition is smeared by 0.1 eV, which limits how well an onset is placed.", "The onsets rest on HSE06's gap, which is too narrow in such halides, and leave out excitons, which lower a real edge and so take back part of that error. In our tests on five, that gap lay from 1.5 eV under the measured edge of absorption to 0.3 above it.", "The remaining notes are on the crystal's structure and ground state.", "The gap in r²SCAN+rVV10 is typically 20 to 30% too narrow, by our tests.", "With spin–orbit coupling a gap in r²SCAN+rVV10 is usually too narrow, so it needn't be nearer the real one than the gap without."], "caution": "The crystal's structure or ground state is in some doubt; see the notes after the results.", "values": {"refractive_index_at_long_wavelengths": 1.59, "electronic_permittivity": 2.53, "refractive_index_at_589_nm": 1.62, "refractive_index_at_589_nm_by_polarisation": {"nearly perpendicular to the bc plane": 1.59, "along b": 1.62, "at 5° from c": 1.65}, "birefringence_at_long_wavelengths": 0.058, "birefringence_at_589_nm": 0.06, "abbe_number": 32, "onset_of_direct_absorption_at_1_per_μm_eV": 4.33, "onset_above_band_gap_eV": 0.21, "onset_of_direct_absorption_at_10_per_μm_eV": 6.07, "direct_absorption_at_589_nm_per_μm": 0, "efficiency_of_an_ideal_solar_cell_0.5_μm_thick_by_direct_absorption_percent": 0.0}, "structure": {"cell": {"a": 20.119, "b": 5.376, "c": 5.385, "beta": 105.01}, "sites": [["Cs", "4i", 0.1513, 0, 0.1551], ["N", "4i", -0.0052, 0, 0.3953], ["I", "4i", 0.3464, 0, 0.3426]], "relaxed_in": "r²SCAN+rVV10", "starting_structure": "a calculated one from the Alexandria database"}, "ground_state": {"method": "r²SCAN+rVV10", "program": "dft", "energy_above_hull_meV_per_atom": 72, "magnetic_order": "none"}, "notes_on_the_results": {"notes": ["Every transition is moved up by 1.05 eV, which without the coupling would make the least direct gap 4.55 eV, as in HSE06. The coupling narrows r²SCAN's least direct gap by 0.31 eV, to 3.19 eV, which the shift makes 4.24 eV. It narrows r²SCAN's band gap by 0.31 eV, and the same change turns the 4.43 eV in HSE06 into 4.12 eV.", "Some polarisation reaches 1 per μm at 4.31 eV, and at 4.41 eV all of them do, a spread of 0.10 eV. The first polarisation lies at 3° from a and the last nearly perpendicular to the ab plane, 82° apart.", "Up to 11 eV, the mean ε₂, smoothed by 0.1 eV, has peaks of 0.36 at 4.6 eV, 2.6 at 7.4 eV and 3.4 at 8.4 eV.", "Without the coupling, by the same functional and shift, absorption would reach 1 per μm at 4.58 eV, which is 0.15 eV above its band gap of 4.43 eV; the spread between polarisations would be 0.09 eV; the index at 589 nm would be 1.62; the Abbe number would be 32.9; a film's efficiency would be 0.0%.", "The remaining notes are on the crystal's structure and ground state.", "The crystal's relaxation moved far from the starting structure."]}, "run_times": {"this_property": ["r²SCAN single point, 2 runs (6 atoms): 11 s (36 k-points) and 19 s (128 k-points) on 4 vCPUs (Intel Xeon).", "r²SCAN single point with band energies, 2 runs (6 atoms, 36 k-points): 19 s (bands at 32 k-points) and 24 s (bands at 93 k-points) on 4 vCPUs (Intel Xeon).", "HSE06 single point with band energies (6 atoms, 20 k-points, bands at 5 k-points): 12 s on 16 vCPUs (Intel Xeon).", "r²SCAN+SOC single point with band energies (6 atoms, 36 k-points, with a search for the band edges over many further k-points): 11 s on 16 vCPUs (Intel Xeon).", "r²SCAN+SOC single point with independent-particle optics (6 atoms, 60 k-points, 1,620-point k-mesh for the optics, 156 bands): 5.6 min on 16 vCPUs (Intel Xeon).", "r²SCAN single point with independent-particle optics (6 atoms, 60 k-points, 1,620-point k-mesh for the optics, 78 bands): 32 s on 16 vCPUs (Intel Xeon).", "r²SCAN single point with independent-particle optics (6 atoms, 64 k-points, 78 bands, k·p interpolation between the k-points): 81 s on 4 vCPUs (Intel Xeon).", "Together these used 1.9 vCPU-hours."]}}